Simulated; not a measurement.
{"formula": "NaScSeS", "space_group": "R3m", "property": "elastic stiffness", "method": {"name": "r²SCAN, from the stresses under strains of about 1% with the atoms relaxed, at 0 K", "program": "dft", "known_error": "In our tests of r²SCAN on semiconductors and insulators without moments, the bulk modulus was typically 6% from the measured one (167 crystals), and the shear modulus 4%, mostly too high (57)."}, "notes": ["The constants are the independent ones, in Voigt's notation, with x along a and y in the plane of a and b.", "The first three moduli are a polycrystal's, as Hill's means of Reuss's and Voigt's bounds, and they give the sound speeds and the Debye temperature. The hydrostatic bulk modulus is a single crystal's, in the limit of zero pressure. The minimum conductivity is Cahill's estimate of what vibrations alone would carry in the same solid fully disordered, at high temperature, and isn't the crystal's.", "An elastically stable crystal can still have unstable vibrations.", "The remaining notes are on the crystal's structure and ground state.", "The gap in r²SCAN is typically 20 to 30% too narrow, by our tests."], "values": {"bulk_modulus_GPa": 51.9, "shear_modulus_GPa": 35.0, "young_modulus_GPa": 85.7, "poisson_ratio": 0.22, "elastically_stable": true, "elastic_constants_GPa": {"C11": 116, "C12": 29.5, "C13": 25.9, "C33": 80.5, "C44": 30.2, "C14": 6.7}, "density_g_per_cm3": 3.46, "hydrostatic_bulk_modulus_GPa": 51.0, "bulk_modulus_bounds_GPa": [51.0, 52.7], "shear_modulus_bounds_GPa": [34.0, 36.0], "universal_anisotropy_index": 0.34, "bulk_over_shear_modulus": 1.48, "young_moduli_along_x_y_z_GPa": [101, 101, 71.3], "linear_compressibilities_along_x_y_z_per_TPa": [5.28, 5.28, 9.02], "longitudinal_sound_speed_km_per_s": 5.34, "transverse_sound_speed_km_per_s": 3.18, "mean_sound_speed_km_per_s": 3.52, "debye_temperature_K": 377, "minimum_lattice_thermal_conductivity_W_per_m_K": 0.84}, "structure": {"cell": {"a": 3.842, "c": 20.189}, "sites": [["Na", "3a", 0, 0, 0], ["Sc", "3a", 0, 0, 0.493], ["Se", "3a", 0, 0, 0.2365], ["S", "3a", 0, 0, 0.7576]], "relaxed_in": "r²SCAN", "starting_structure": "a calculated one from the Open Quantum Materials Database"}, "ground_state": {"method": "r²SCAN", "program": "dft", "energy_above_hull_meV_per_atom": 7, "magnetic_order": "none"}, "run_times": {"this_property": ["r²SCAN relaxation in a fixed cell for the elastic constants, 5 runs (4 atoms, 256 k-points): from 7 s (3 steps) to 16 s (4 steps) on 4 vCPUs (AMD EPYC), summing to 61 s."]}}